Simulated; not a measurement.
{"film": "amorphous In₂O₃", "defect": "one N in place of an O", "series": "N atoms in place of O in amorphous In₂O₃, from site to site", "method": "Plane-wave PAW DFT in our DFT code, at the one k-point (¼, ¼, ¼) and at the film's own fixed lattice. r²SCAN found the structures, with the middle of a smooth cutoff at 330 eV in the searches and then at 540 eV. HSE06, DD-PBE0 and HISS are single points at those structures, at 510 eV. DD-PBE0 has 1/ε∞ = 0.243 of exact exchange, by the film's calculated ε∞, and HISS is a double range-separated hybrid. An even number of electrons was relaxed without spin, and then tested for a lower magnetic state in r²SCAN, but not in the hybrids. \"HSE06, relaxed\" is no single point, but has each structure converged again in HSE06. At each charge DFT relaxed starting structures about the site. Where a first round of those gave a form of the wanted sort, with an even number of electrons, a learned potential proposed more. The lowest form of that sort was taken, which needn't be the lowest in the cell. Where hops were searched, it then settled, step by step, into any lower minimum that it reaches with its charge kept, either over less than 0.2 eV or, if that minimum is no hop away, by a way no higher than its lowest hop. The film wasn't annealed about it. At −1 it's the ion N³⁻ at the chosen O's site, or within 2.5 Å of it. At 0 that N has one hole, and at +1 it's bonded to a neighbouring O, wherever the two then lie. A lone N with two holes, or one that is bonded to several O, wasn't searched. A single hole counts as trapped if two atoms have at least 0.45 of its spin in r²SCAN, by Hirshfeld's moments. r²SCAN tends to spread a hole, and to distort the film too little about it. It may find none where a hybrid would, and the hybrids' single points may bind one too weakly. That, or a missed form, would make the correlation energy U too low. A formation energy has the Fermi level at the same method's conduction edge, counts N from ½N₂ and O from ½O₂ at rest, and has Kumagai and Oba's correction for a charge's images. A level (q/q′) is the Fermi level at which those charges' lowest forms tie. Unless they say otherwise, levels are counted from the same method's conduction edge in the perfect cell, with its atoms at rest, so a positive one is in the band. The valence edge is that cell's highest filled level, and a level under it means that the holes would rather be in the band. Two charges' forms may lie at different places, and what is calculated from both then includes the energy of that move. The edges are from a 2×2×2 mesh through Γ. Electrons that spread over more than a quarter of the atoms are the band's, and give no value. Atoms' charges and spins, lengths and harmonic wavenumbers are r²SCAN's, the last with all but the defect's own atoms held. A free energy adds the ideal gases, those atoms' modes and an O₂'s spin states, less the chosen O's three modes for each O of the film that those atoms include or replace, and no other change in the film's vibrations or edges. To see whether the glass itself had relaxed, each of r²SCAN's forms was undone and relaxed, which can miss a gain. A form one hop away wasn't, and may include one. It's the end of a hop that was recorded, and others may end lower. In, Ga and Zn count as bonded to O, F or N within 2.65, 2.35 and 2.5 Å, and to Cl within 0.35 more. Two anions are bonded within 2.1 Å, or 2.3 with Cl. A metal's count of O leaves out an added O₂. Its bond to O is broken or made if it passes that length by 0.15 Å on both sides. Coordinates are in Å from the middle of the defect's anions, or from the O that has most of a lone hole, as are a form's distances to the chosen site and to other forms. The film's change leaves out any atom that is added or taken out, with its bonds.", "film's_making": "The film is modelled by 7 cubic, periodic and stoichiometric cells of 180 atoms, with no surface and no hydrogen of their own. A learned potential cooled each from a melt, at 30 K/ps from 1,900 to 700 K, at no pressure. Most compositions were cooled more slowly, but those like this one then tend to crystallise. 5 more of this film's cells were dropped for beginning to crystallise. r²SCAN relaxed the cells to zero pressure, though a cube keeps a shear stress of about 1 GPa, and aged them: it put a vacancy (neutral, and +2) or a proton at each O, or a hydride beside each metal atom, relaxed, undid that and relaxed again, and kept any form that was over 0.04 eV lower with no O–O or metal–metal bond. A wider search can still find lower ones. A sputtered or ALD film isn't made so, and its structure may differ.", "known_errors": "At 30 sites of ten such defects in three compositions, r²SCAN's search was repeated with up to twice the starts and other random shakes. Of their 55 forms, 51 kept their energy within 0.05 eV. The other four differed by 0.3 to 0.5 eV (20 to 35% of r²SCAN's mean gap), two each way, so a search can miss a lower form. In cells four times as large, relaxed again in r²SCAN at the lower cutoff and with no new search, 55 formation energies moved by 0.13 eV, and 39 levels by 0.12 (root mean squares; both about 9% of that gap). Those of charged added O, of two holes and of two trapped electrons moved by up to 0.5. At the same structures, 16 r²SCAN levels differed in VASP by 0.04 eV, and 47 formation energies by 0.08 (root mean squares; 3 and 6% of that gap). From each method's conduction edge, 27 two-electron levels of added O, and of N, F or Cl in an O's place, lay on average 0.60 eV higher in r²SCAN than in the RPA with G₀W₀'s edge, and 0.42 higher in HSE06 (20 and 14% of G₀W₀'s gap). DD-PBE0's and HISS's differed from the RPA's by 2 and 4% of it (root mean squares).", "lab_check": "No energy or level of this defect in an amorphous film was compared with a measurement, so those and their trends with composition are unchecked. In crystals, the enthalpies of making Zn₃N₂, GaN and InN from their metals' oxides and N₂, with O₂ given off, were compared with measured ones, at 298 K and with r²SCAN's harmonic modes. HSE06's were 8% too low (0.39 eV for each N; a root mean square), which misses our bar of 0.2 eV, DD-PBE0's 8%, r²SCAN's 6% and HISS's 3%. HSE06's changes between metals were off by 22% of the measured changes, within our bar of 50%. In crystalline ZnO, the (0/−1) level's depth under the conduction edge was compared with a measured optical threshold. HSE06's was 45% too shallow (0.95 eV), which misses our bar of 0.3 eV, r²SCAN's 72%, DD-PBE0's 30% and HISS's 27%, though a threshold can overstate a level's depth. There HSE06 puts most of the neutral form's hole on N, as is observed. The level's change between oxides is unchecked. HSE06's gap of amorphous InGaZnO₄ is 21% under measured ones, and DD-PBE0's and HISS's are 8 to 9% over.", "cell": {"atoms": "In72 O108", "side_Å": 13.43, "film's_density_g/cm³": 6.77}, "site": "cell 5, site 153 (In4), an O that was chosen at random, apart from its cell's others", "that_O_in_the_perfect_film": {"its_metals_(and_how_many_O_each_has)": "In at 2.17 Å (6 O), In at 2.18 Å (6 O), In at 2.29 Å (6 O), In at 2.37 Å (6 O)", "Bader_charge_e": -1.29, "electron's_potential_energy_over_the_mean_at_O_eV": 0.49, "atoms_within_3.5_Å_of_it_xyz": "O 0.00 0.00 0.00; In 1.31 1.57 0.73; In -2.15 -0.21 -0.31; In 0.14 -1.26 -1.91; In -0.21 -1.00 2.14; O -1.24 -2.26 -0.48; O -1.97 0.13 1.92; O 1.99 -0.04 -2.01; O 1.09 0.53 2.69; O 1.54 -2.10 1.49; O 1.03 2.76 -0.97; In 2.81 -1.34 -0.12; O -1.69 -0.33 -2.64; O -0.24 2.94 1.39; O 1.56 -2.75 -1.19; O 3.25 0.51 0.77"}, "cell's_gap_eV": {"r²SCAN": 1.09, "HSE06": 1.99, "DD-PBE0": 2.61, "HISS": 2.88, "HSE06, relaxed": 2.06}, "calculated_static_permittivity_in_the_correction": 15.9, "charges": [{"charge": "+1", "starting_structures": "33", "it_is": "N bonded to an O", "bonds": ["O–N at 1.487 Å"], "its_anions": [{"atom": "O", "its_metals_(and_how_many_O_each_has)": "In at 2.23 Å (7 O), In at 2.24 Å (5 O)", "Bader_charge_e": -0.88}, {"atom": "N", "its_metals_(and_how_many_O_each_has)": "In at 2.10 Å (4 O), In at 2.18 Å (5 O), In at 2.29 Å (5 O)", "Bader_charge_e": -0.83}], "from_the_chosen_site_Å": 2.15, "film's_change": {"furthest_move": "O by 0.79 Å", "move_over_0.5_Å": "2 O", "bonds_broken": "1 In–O", "bonds_made": "1 In–O"}, "atoms_within_3.5_Å_xyz": "O -0.22 -0.71 0.04; N 0.22 0.71 -0.04; In 1.00 0.58 -2.07; In -1.45 1.94 -0.31; In 0.64 0.90 2.20; In 1.51 -1.92 0.75; In -0.98 -2.26 -1.38; O 2.45 -0.84 -1.16; O 2.47 -0.18 1.56; O 0.33 -1.25 2.77; O -0.48 -1.02 -3.00; O -1.04 2.35 1.97; O -0.89 1.65 -2.68; O 0.17 -3.31 0.03", "its_own_atoms'_wavenumbers_cm⁻¹": [820, 582, 525, 383, 292, 229], "highest_filled_Kohn–Sham_level,_where_it's_over_the_valence_edge_and_lies_at_the_defect,_from_the_conduction_edge_eV": {"r²SCAN": -0.5, "HSE06": -1.37, "DD-PBE0": -1.99, "HISS": -2.21, "HSE06, relaxed": -1.37}, "formation_energy_eV": {"r²SCAN": 4.4, "HSE06": 4.4, "DD-PBE0": 4.69, "HISS": 5.1, "HSE06, relaxed": 4.47}, "of_which_the_images'_correction_in_r²SCAN_eV": 0.09, "to_add_for_a_free_energy_eV": {"against": "1 bar of N₂ and 0.2 bar of O₂", "100 °C": -0.04}}, {"charge": "0", "starting_structures": "7, of which 1 shared their charge with a band, or had no bond to hold it", "its_anions": [{"atom": "N", "its_metals_(and_how_many_O_each_has)": "In at 2.16 Å (5 O), In at 2.21 Å (5 O), In at 2.24 Å (5 O)", "Bader_charge_e": -1.13, "spin": 0.79}], "atoms_with_at_least_0.1_of_the_hole's_spin": [{"atom": "N", "its_metals_(and_how_many_O_each_has)": "In at 2.16 Å (5 O), In at 2.21 Å (5 O), In at 2.24 Å (5 O)", "Bader_charge_e": -1.13, "spin": 0.79, "is_the_defect's_own_atom": true}], "from_the_chosen_site_Å": 0.3, "film's_change": {"furthest_move": "O by 0.39 Å", "bonds_made": "1 In–O"}, "atoms_within_3.5_Å_xyz": "N 0.00 0.00 0.00; In -2.14 -0.33 -0.06; In 1.32 1.43 1.05; In 0.15 -1.44 -1.72; O -1.16 -2.44 -0.17; O 2.09 -0.22 -1.78; In -0.18 -1.17 2.62; O -1.91 -0.10 2.21; O 1.09 2.66 -0.65; O -1.75 -0.52 -2.44; In 2.81 -1.47 0.10; O 1.52 -2.16 1.75; O 1.10 0.40 2.99; O -0.21 2.83 1.69; O 1.58 -2.91 -0.93; O 3.28 0.37 1.02", "formation_energy_eV": {"r²SCAN": 4.71, "HSE06": 4.66, "DD-PBE0": 4.67, "HISS": 4.67, "HSE06, relaxed": 4.69}}, {"charge": "−1", "starting_structures": "25", "it_is": "a nitride ion", "its_anions": [{"atom": "N", "its_metals_(and_how_many_O_each_has)": "In at 2.11 Å (4 O), In at 2.18 Å (5 O), In at 2.23 Å (5 O), In at 2.26 Å (5 O)", "Bader_charge_e": -1.48}], "from_the_chosen_site_Å": 0.06, "film's_change": {"furthest_move": "O by 0.26 Å"}, "atoms_within_3.5_Å_xyz": "N 0.00 0.00 0.00; In -2.08 0.02 -0.35; In 1.33 1.58 0.69; In 0.19 -1.22 -1.86; In -0.17 -0.90 2.06; O -1.07 -2.44 -0.53; O -1.94 0.36 2.07; O 2.08 0.02 -2.04; O 1.17 0.57 2.71; O 1.61 -2.08 1.48; In 2.86 -1.32 -0.13; O -1.72 -0.35 -2.66; O 1.12 2.85 -0.99; O -0.20 2.98 1.38; O 1.68 -2.72 -1.22; O 3.32 0.54 0.74", "its_own_atoms'_wavenumbers_cm⁻¹": [618, 497, 400], "highest_filled_Kohn–Sham_level,_where_it's_over_the_valence_edge_and_lies_at_the_defect,_from_the_conduction_edge_eV": {"r²SCAN": -0.17, "HSE06": -0.92, "DD-PBE0": -1.54, "HISS": -1.65, "HSE06, relaxed": -1.08}, "formation_energy_eV": {"r²SCAN": 4.99, "HSE06": 4.8, "DD-PBE0": 4.54, "HISS": 4.67, "HSE06, relaxed": 4.72}, "of_which_the_images'_correction_in_r²SCAN_eV": 0.09, "to_add_for_a_free_energy_eV": {"against": "1 bar of N₂ and 0.2 bar of O₂", "100 °C": -0.05}}], "between_the_charges'_forms_in_r²SCAN_Å": {"+1 and 0": 2.3, "+1 and −1": 2.1, "0 and −1": 0.3}, "levels_from_the_conduction_edge_eV": {"(+1/−1)": {"r²SCAN": 0.29, "HSE06": 0.2, "DD-PBE0": -0.07, "HISS": -0.22, "HSE06, relaxed": 0.12}, "(+1/0)": {"r²SCAN": 0.31, "HSE06": 0.26, "DD-PBE0": -0.02, "HISS": -0.43, "HSE06, relaxed": 0.22}, "(0/−1)": {"r²SCAN": 0.28, "HSE06": 0.15, "DD-PBE0": -0.13, "HISS": 0.0, "HSE06, relaxed": 0.03}}, "those_levels_over_the_valence_edge_eV": {"(+1/−1)": {"r²SCAN": 1.39, "HSE06": 2.19, "DD-PBE0": 2.53, "HISS": 2.67, "HSE06, relaxed": 2.18}, "(+1/0)": {"r²SCAN": 1.4, "HSE06": 2.25, "DD-PBE0": 2.59, "HISS": 2.45, "HSE06, relaxed": 2.28}, "(0/−1)": {"r²SCAN": 1.37, "HSE06": 2.13, "DD-PBE0": 2.48, "HISS": 2.88, "HSE06, relaxed": 2.09}}, "correlation_energy_U,_the_second_electron's_level_less_the_first's_eV": {"r²SCAN": -0.03, "HSE06": -0.11, "DD-PBE0": -0.11, "HISS": 0.44, "HSE06, relaxed": -0.19}, "stablest_of_these_charges_at_the_conduction_edge,_before_any_hop": {"r²SCAN": "+1", "HSE06": "+1", "DD-PBE0": "−1", "HISS": "0", "HSE06, relaxed": "+1"}, "those_methods_agree_on_it": false, "formation_energy_of_this_site's_bare_vacancy,_before_any_settling_elsewhere,_by_charge_eV": {"+2": {"r²SCAN": 1.19, "HSE06": 1.19, "DD-PBE0": 1.76, "HISS": 2.26, "HSE06, relaxed": 1.32}}, "energy_of_filling_it_from_½N₂,_with_electrons_at_the_conduction_edge_eV": {"from charge +2 to −1": {"r²SCAN": 3.79, "HSE06": 3.61, "DD-PBE0": 2.78, "HISS": 2.41, "HSE06, relaxed": 3.4}}, "repeats": [{"method": "Exact exchange with RPA correlation in our DFT code, on r²SCAN's orbitals, with a screening cutoff of 200 eV and at the same k-point and structures. The program warns of so coarse a mesh, but in one InGaZnO₄ cell a 2×2×2 one moved a level and two barriers of vacancies or H by under 0.01 eV (about 1% of a barrier). The gap and the edge are G₀W₀'s, on r²SCAN, with a 2×2×2 mesh and a screening cutoff of 100 eV, and the images' correction is r²SCAN's.", "cell's_gap_eV": 2.13, "level_(+1/−1)_from_the_conduction_edge_eV": -0.18}], "notes": ["At charge −1, in r²SCAN, the highest filled level lies over the conduction edge or within 0.3 eV of it, so in a larger cell the band may take its electrons."], "note_on_the_runs": "A run of rough relaxations has up to four, with the time of all and the steps of the longest.", "run_times": ["rough r²SCAN relaxations of a search, in our DFT code, 26 runs (180 atoms): 82 to 2,791 s each on 4 vCPUs (AMD EPYC, Intel Xeon).", "relaxations with a learned potential, and not DFT, 2 runs (180 atoms): 9 to 12 s each on one shared H100.", "r²SCAN relaxation and single point, in our DFT code, 3 runs (180 atoms): 296 to 901 s each on 8 vCPUs (AMD EPYC, Intel Xeon).", "single points in HSE06, DD-PBE0, HISS, with the search for lower states, in our DFT code, 3 runs (180 atoms): 51 to 136 s each on one H100.", "HSE06 relaxation and single point, in our DFT code, 3 runs (180 atoms): 29 to 49 s each on one H100.", "r²SCAN force constants by finite differences, in our DFT code, 3 runs (180 atoms): 324 to 721 s each on 8 vCPUs (AMD EPYC, Intel Xeon).", "the molecule N₂ in each method, with its modes, in our DFT code (2 atoms): 178 s on 8 vCPUs (Intel Xeon).", "the molecule O₂ in each method, in our DFT code (2 atoms): 53 s on one H200.", "single point with r²SCAN, then GW, in our DFT code (180 atoms): 49 s on one H100.", "single point with r²SCAN, then the RPA, in our DFT code, 2 runs (180 atoms): 373 to 374 s each on one H100.", "rough r²SCAN relaxations of a search, in our DFT code (180 atoms): 38 s on 8 vCPUs (AMD EPYC).", "r²SCAN relaxation and single point, in our DFT code (180 atoms): 15 s on one H200.", "single points in HSE06, DD-PBE0, HISS, with the search for lower states, in our DFT code (180 atoms): 36 s on one H200.", "HSE06 relaxation and single point, in our DFT code (180 atoms): 24 s on one H200.", "single points in r²SCAN, HSE06, DD-PBE0, HISS, with the search for lower states, in our DFT code (180 atoms): 147 s on one H200.", "single points in HSE06, with the search for lower states, in our DFT code (180 atoms): 46 s on one H200."]}